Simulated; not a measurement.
{"formula": "NaMnSi2O6", "space_group": "C2/c", "property": "band gap and magnetic moments under pressure", "method": {"name": "r²SCAN+U (U = 1.7 eV on Mn), from cells of slightly less and more volume with the shape and atoms relaxed, at 0 K", "program": "dft", "known_error": "In our tests of r²SCAN on nine mostly stiff crystals without moments, the gap's dE/d ln V was on average 1.0 eV from the measured one and its dE/dP 7 meV per GPa, though a soft crystal's error per GPa can be many times that, and those tests say nothing of a magnet's slopes."}, "notes": ["The remaining notes are on the crystal's structure and ground state.", "In our tests on oxides, the gap in r²SCAN with a U missed measured ones by 0.5 eV on average, and was about as often too wide as too narrow.", "r²SCAN+U can choose the wrong magnetic order, or give one to a crystal that really has none."], "caution": "Some of these results are doubtful; see the notes after them.", "values": {"gap_slope_with_pressure_meV_per_GPa": null, "gap_slope_with_log_volume_eV": null, "least_direct_gap_slope_with_log_volume_eV": -3.01, "log_moment_slope_with_log_volume": 0.14, "hydrostatic_bulk_modulus_GPa": 128}, "structure": {"cell": {"a": 9.523, "b": 8.618, "c": 5.369, "beta": 105.1}, "sites": [["Na", "4e", 0, 0.2022, 0.25], ["Mn", "4e", 0, 0.5937, 0.25], ["Si", "8f", 0.2055, 0.0885, 0.7522], ["O", "8f", 0.1183, 0.4234, 0.1636], ["O", "8f", 0.1387, 0.2596, 0.695], ["O", "8f", 0.1435, 0.0082, 0.98]], "relaxed_in": "r²SCAN+U (U = 1.7 eV on Mn)", "starting_structure": "a measured one from the Crystallography Open Database"}, "ground_state": {"method": "r²SCAN+U", "program": "dft", "energy_above_hull_meV_per_atom": 0, "band_gap_eV": 1.33, "magnetic_order": "ferromagnetic"}, "notes_on_the_results": {"notes": ["With 2% less and more volume (steps of 0.02 in ln V), and the shape and atoms relaxed, in the same magnetic order, the pressure changes by +2.65 and −2.49 GPa, which is a bulk modulus of 128 GPa. Each 1% of volume changes a by 0.31%, b by 0.36% and c by 0.37%, and the angles too.", "The r²SCAN+U gap changes by +58 meV when squeezed and by −67 meV when stretched. Those make no single slope, as the top of the valence bands moves to another k-point when stretched. The squeezed side alone gives a dE/d ln V of −2.89 eV and the stretched side −3.35, and neither counts as a result.", "The least direct gap changes by +58 meV when squeezed and by −63 meV when stretched, so its dE/d ln V is −3.01 eV and its dE/dP is 23.4 meV per GPa.", "The integral of the spin density's size, which is 0.42 μB per atom, changes by −0.27% when squeezed and by +0.30% when stretched, so d ln m/d ln V is 0.14. The net moment doesn't change."]}, "run_times": {"this_property": ["r²SCAN+U relaxation in a fixed cell, 9 runs (20 atoms, 180 k-points, spin-polarised): from 24 s (2 steps) to 59 s (5 steps) on 16 vCPUs (AMD EPYC), summing to 5.7 min.", "r²SCAN+U single point with band energies, 3 runs (20 atoms, 180 k-points, spin-polarised): from 18 s (bands at 59 k-points) to 22 s (bands at 60 k-points) on 16 vCPUs (AMD EPYC), summing to 59 s.", "Together these used 1.8 vCPU-hours."]}}